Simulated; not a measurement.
{"formula": "MnAu4In", "space_group": "P4/mmm", "property": "orbital make-up of the electronic states", "method": {"name": "r²SCAN, with Löwdin's projections of the states", "program": "our DFT code", "known_error": "In our tests on 61 crystals, our DFT code and VASP agreed within 0.05 eV on a centre and 1 point on a share nine times in ten, but another choice of orbitals often changes a share by 10 to 60% of itself, and typically moves a centre by 0.1 eV, or by 0.3 for an early metal's d and 0.7 for a metal's p."}, "notes": ["Our DFT code projects the states on free atoms' orbitals, made orthogonal by Löwdin's method, and our own script averages over energy, so counts and shares are approximate.", "A shell's centre is the mean energy of the middle 80% of its filled states, over all its element's atoms, and its marks are the means around their 10% and 90% points. Its count includes its share of the bonds, so a formally empty shell has one too.", "Energies are from the Fermi level, and states are counted down to −12 eV, or −17 for In 5s and In 5p. A shell may have gaps between its marks, so its centre is a mean and needn't be a level. Weight in a distant band can pull a mark far out, and the centre too.", "Densities of states are of both spins, and are converged to about 5%, except beside narrow peaks and in dips. Those at the Fermi level are averaged over about 0.1 eV, so beside a steep edge they take in its tail.", "These states are calculated without spin–orbit coupling, which would split Au 5d and In 5p.", "The remaining notes are on the crystal's structure and ground state.", "r²SCAN can give a metal moments that are too large, or that the real one lacks, and can choose the wrong order."], "caution": "Some of these results are doubtful; see the notes after them.", "structure": {"cell": {"a": 3.541, "c": 8.624}, "sites": [["Mn", "1a", 0, 0, 0], ["Au", "2g", 0, 0, 0.3276], ["Au", "2h", 0.5, 0.5, 0.1584], ["In", "1d", 0.5, 0.5, 0.5]], "relaxed_in": "r²SCAN", "starting_structure": "a calculated one from the Alexandria database"}, "values": {"filled_shells": {"Mn 3d": {"electrons_per_atom": 5.4, "centre_eV": -3.48, "lower_mark_eV": -5.5, "upper_mark_eV": -2.0}, "Au 5d": {"electrons_per_atom": 9.7, "centre_eV": -4.78, "lower_mark_eV": -6.3, "upper_mark_eV": -3.0}, "In 5s": {"electrons_per_atom": 1.3, "centre_eV": -6.2, "lower_mark_eV": -9.5, "upper_mark_eV": -0.9}, "In 5p": {"electrons_per_atom": 2.3, "centre_eV": -4.43, "lower_mark_eV": -8.1, "upper_mark_eV": -0.8}}, "states_at_the_fermi_level_per_eV_per_atom": 0.29, "mean_states_per_eV_per_atom_in_ranges_from_the_fermi_level": {"−1.5 to 0 eV": 0.31, "−0.3 to 0 eV": 0.27, "0 to 0.3 eV": 0.36, "0 to 1.5 eV": 0.34}, "shares_at_the_fermi_level_percent": {"Au 5d": 14, "In 5p": 14, "Mn 3d": 12, "In 5s": 11, "the rest": 50}, "states_at_the_fermi_level_per_eV_per_atom_of_its_element": {"Mn 3d": 0.2, "Au 5d": 0.06, "In 5s": 0.19, "In 5p": 0.24}}, "ground_state": {"method": "r²SCAN", "program": "our DFT code", "energy_above_hull_meV_per_atom": 38, "magnetic_order": "antiferromagnetic"}, "notes_on_the_results": {"notes": ["Within 1.5 eV of the Fermi level the density of states, per eV and atom and averaged over about 0.1 eV, is highest (0.74) at the upper end of that range. Within 1.5 eV of the Fermi level it is lowest (0.26) at −0.15 eV.", "The rest of the states lies in shells that aren't named, such as most elements' outer s, or in no orbital, as between the atoms. At the Fermi level it is so large that the named shells are a poor description. Most metals' empty p shells aren't projected on, so their neighbours' counts and shares take in part of that weight.", "The remaining notes are on the crystal's structure and ground state.", "Against the structure on which the magnetic orders were first compared, the lowest one's relaxation strains the crystal by up to 2.4%."]}, "run_times": {"this_property": ["Our DFT code, r²SCAN single point with density of states (12 atoms, 300 k-points, 1,444-point k-mesh for the density of states, spin-polarised): 39 s on 16 vCPUs (AMD EPYC)."]}}